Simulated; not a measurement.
{"formula": "FeCoSn2", "space_group": "P2/m", "property": "altermagnetism and spin splitting", "method": {"name": "r²SCAN", "program": "dft", "known_error": "Its classing of a given order agreed with a second analysis for all 137 antiferromagnets in our tests, so it is as sure as the calculated order and structure."}, "notes": ["The values leave out spin–orbit coupling.", "The remaining notes are on the crystal's structure and ground state.", "r²SCAN puts the magnetic metals Cr, Fe and Co too low in energy beside many of their compounds, so one that has been made can seem unstable, most of all where that element is among its competing phases. r²SCAN puts grey tin, the reference for Sn, about 0.1 eV per atom too far below white tin, the metal (against the real difference in Mehl et al., arXiv:2010.07168). So a metal's formation energy can be about 0.1 eV too high for each Sn atom, as our fit to measured intermetallics also finds, with a wide scatter. That changes its energy above the hull only where elemental Sn is a competing phase.", "r²SCAN can give a metal moments that are too large, or that the real one lacks, and can choose the wrong order."], "caution": "The crystal's structure or ground state is in some doubt; see the notes after the results.", "structure": {"cell": {"a": 5.176, "b": 4.36, "c": 9.415, "beta": 92.11}, "sites": [["Fe", "1a", 0, 0, 0], ["Fe", "1c", 0, 0, 0.5], ["Fe", "1d", 0.5, 0, 0], ["Co", "1g", 0.5, 0, 0.5], ["Co", "2m", 0.225, 0, 0.7443], ["Sn", "2m", 0.2703, 0, 0.2501], ["Sn", "2n", 0.2444, 0.5, 0.9079], ["Sn", "2n", 0.2599, 0.5, 0.586]], "relaxed_in": "r²SCAN", "starting_structure": "a calculated one from the Materials Project"}, "values": {"is_altermagnet": false, "largest_spin_moment_within_a_sphere_μB": 2.83}, "ground_state": {"method": "r²SCAN", "program": "dft", "energy_above_hull_meV_per_atom": 178, "magnetic_order": "antiferromagnetic"}, "notes_on_the_results": {"notes": ["In the calculated order, spins are parallel out to 2.59 Å, and opposed in all of the Co2–Fe1 pairs at 2.71 Å and in none of the Co1–Co2 pairs at 2.75 Å. An element's sites are numbered as they come in the structure. The real crystal's pattern can be another.", "It isn't an altermagnet, since a translation takes one spin's atoms to the other's, which makes the two spins' bands the same at every k-point. None of the orders that were searched is one.", "The remaining notes are on the crystal's structure and ground state.", "Against the structure on which the magnetic orders were first compared, the lowest one's relaxation strains the crystal by up to 1.7% and shifts atoms by up to 0.09 Å."]}}